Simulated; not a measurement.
{"formula": "C10H8BrN3O2", "space_group": "P-1", "property": "relaxed structure and formation energy", "method": {"name": "r²SCAN+rVV10", "program": "dft", "known_error": "On molecular and organic crystals with hydrogen in our tests, none with a Hubbard U, it put 14 formation energies 0.1 eV per atom below their measured enthalpies, and made volumes 5% too small, on average. Its competing phases and elements may have used any of our builds. Put on one zero, their energies agreed within 0.13 meV per atom in nine of ten, but about one magnetic run in fifty ended in another state."}, "notes": ["The hull is built from a list of measured and predicted phases of these elements, in the same method. Most of those were relaxed by a learned potential and then loosely by DFT, which in a few left the potential's cell as it was.", "The formation energy leaves out zero-point energy, which matters with so much hydrogen.", "The cohesive energy is relative to free atoms, and not to free molecules.", "An organic compound can lie far above the hull and still keep, since its bonds change only over high barriers.", "The groups are judged by their atoms' distances, and leave out bonds to metals.", "A label such as C1 counts that element's sites, in the structure's order.", "The formation energy is relative to graphite, H₂ molecules, O₂ molecules, N₂ molecules and solid Br₂.", "Our list of phases has no other structure of this formula, so none was compared.", "In a crystal of molecules, the gap in r²SCAN+rVV10 was typically 35 to 45% narrower than by G₀W₀ in our tests."], "values": {"formation_energy_eV_per_atom": -0.025, "energy_above_hull_meV_per_atom": 411, "cohesive_energy_eV_per_atom": 4.91, "band_gap_eV": 2.56, "gap_is_direct": false, "least_direct_gap_eV": 2.59, "density_g_per_cm3": 1.9, "volume_Å3_per_atom": 10.25, "magnetic_order": "none", "covalent_groups_of_non_metals_per_formula_unit": {"C10H8BrN3O2": 1}, "dimensions_of_bonding": 0, "is_polar": false, "nearest_neighbours_Å": {"C–H": 1.08, "O–N": 1.24, "C–N": 1.31, "C–C": 1.39, "C–Br": 1.85}, "neighbours": {"C1, C2, C3, C9 and C10": "1 H at 1.08 Å and 2 C at 1.39 Å (C–C–C 119 to 120°)", "C4": "3 H at 1.09 Å and 1 C at 1.48 Å", "C5": "2 C at 1.39 Å and 1 N at 1.43 Å", "C6 and C8": "2 N at 1.31 to 1.41 Å and 1 C at 1.39 to 1.48 Å", "C7": "1 N at 1.37 Å, 1 C at 1.39 Å (N–C–C 104°) and 1 Br at 1.85 Å", "H1, H2, H3, H4, H5, H6, H7 and H8": "1 C at 1.08 to 1.09 Å", "O1 and O2": "1 N at 1.24 Å", "N1": "3 C (1 at 1.37, 1 at 1.38 and 1 at 1.43 Å)", "N2": "2 C at 1.31 and 1.36 Å (106° apart)", "N3": "2 O at 1.24 Å (123° apart) and 1 C at 1.41 Å", "Br": "1 C at 1.85 Å"}, "lowest_mixture_of_other_formulas": [{"formula": "C", "share_of_atoms": 0.385}, {"formula": "NH4Br", "space_group": "P-43m", "share_of_atoms": 0.25, "formation_energy_eV_per_atom": -0.6, "structure_is_from": "the Materials Project"}, {"formula": "NH4HCO3", "space_group": "Pccn", "share_of_atoms": 0.208, "formation_energy_eV_per_atom": -0.965, "structure_is_from": "the Materials Project"}, {"formula": "NH4CH2O2N", "space_group": "Ibam", "share_of_atoms": 0.115, "formation_energy_eV_per_atom": -0.731, "structure_is_from": "the Materials Project"}, {"formula": "N2", "space_group": "P4_2/mnm", "share_of_atoms": 0.042, "formation_energy_eV_per_atom": -0.047, "structure_is_from": "the Materials Project"}], "energy_above_that_mixture_meV_per_atom": 411}, "measured": ["Measured at 100 K: a = 6.821 Å, b = 6.965 Å, c = 11.398 Å, α = 106.51°, β = 92.68° and γ = 90.28° (Kubicki, Acta Crystallographica B, 2004; COD 2102506). The relaxed volume is 5.1% smaller. In the measured cell, the relaxed fractional coordinates put every atom but H within 0.25 Å of its measured place, and every H within 0.53 Å. A measured place of H is often rough, above all where it was found with X-rays, which hardly see H and put it too near the atom that it is bonded to.", "Measured: volume 10.80 Å³/atom (100 K, diffraction)."], "structure": {"cell": {"a": 6.737, "b": 6.89, "c": 11.146, "alpha": 107.37, "beta": 94.34, "gamma": 91.09}, "sites": [["C", "2i", 0.0038, 0.1865, 0.417], ["C", "2i", 0.0159, 0.0287, 0.3063], ["C", "2i", 0.1762, 0.2785, 0.49], ["C", "2i", 0.1902, 0.5233, 0.2566], ["C", "2i", 0.2027, 0.9665, 0.2697], ["C", "2i", 0.2157, 0.5982, 0.1472], ["C", "2i", 0.2499, 0.8199, 0.0401], ["C", "2i", 0.2673, 0.6211, 0.9656], ["C", "2i", 0.3621, 0.2125, 0.4526], ["C", "2i", 0.3768, 0.056, 0.3416], ["H", "2i", 0.1164, 0.0457, 0.7516], ["H", "2i", 0.1416, 0.7626, 0.5546], ["H", "2i", 0.123, 0.6373, 0.3305], ["H", "2i", 0.0971, 0.3835, 0.2281], ["H", "2i", 0.1682, 0.401, 0.5768], ["H", "2i", 0.3346, 0.4876, 0.2947], ["H", "2i", 0.4802, 0.9975, 0.6899], ["H", "2i", 0.5042, 0.7164, 0.4894], ["O", "2i", 0.3207, 0.6779, 0.7793], ["O", "2i", 0.329, 0.3677, 0.7902], ["N", "2i", 0.2176, 0.8025, 0.1563], ["N", "2i", 0.2455, 0.4874, 0.0326], ["N", "2i", 0.3077, 0.5517, 0.8377], ["Br", "2i", 0.2564, 0.072, 0.0135]], "relaxed_in": "r²SCAN+rVV10", "before_relaxation": {"source": "a measured one from the Crystallography Open Database", "space_group": "P-1", "cell": {"a": 6.821, "b": 6.965, "c": 11.398, "alpha": 106.51, "beta": 92.68, "gamma": 90.28}, "sites": [["C", "2i", 0.0338, 0.1894, 0.4187], ["C", "2i", 0.0357, 0.0368, 0.3087], ["C", "2i", 0.209, 0.2728, 0.4819], ["C", "2i", 0.2104, 0.5387, 0.2581], ["C", "2i", 0.2195, 0.9712, 0.2643], ["C", "2i", 0.2311, 0.6094, 0.1477], ["C", "2i", 0.2505, 0.8233, 0.0378], ["C", "2i", 0.256, 0.6271, 0.9663], ["C", "2i", 0.383, 0.2063, 0.4354], ["C", "2i", 0.3918, 0.0547, 0.3266], ["H", "2i", 0.0828, 0.0205, 0.7345], ["H", "2i", 0.0882, 0.7626, 0.5488], ["H", "2i", 0.1084, 0.6152, 0.3081], ["H", "2i", 0.1735, 0.3962, 0.2327], ["H", "2i", 0.2057, 0.3757, 0.5572], ["H", "2i", 0.3355, 0.5582, 0.3062], ["H", "2i", 0.4849, 0.9912, 0.7047], ["H", "2i", 0.4985, 0.7353, 0.5219], ["O", "2i", 0.2969, 0.6784, 0.7794], ["O", "2i", 0.3015, 0.3742, 0.7923], ["N", "2i", 0.2313, 0.8092, 0.1534], ["N", "2i", 0.2493, 0.4962, 0.0351], ["N", "2i", 0.2883, 0.5557, 0.8382], ["Br", "2i", 0.2527, 0.0713, 0.007]]}}, "notes_on_the_results": {"notes": ["DFT reaches this structure both by itself and after a learned potential has taken the relaxation's first steps. No distortion of lower symmetry was looked for, except any that an order of spins or orbitals brings, so the crystal may be unstable against one.", "Its volume ends 5% smaller than in the measured structure from which it began. The calculation leaves out thermal and zero-point expansion.", "The strongest bonds, judged by their lengths, form separate C₁₀H₈O₂N₃Br groups, and the shortest contact between those is H–H at 2.33 Å. Between atoms other than H it is N–Br at 2.81 Å.", "No moments survive from a start with parallel spins.", "The band gap is indirect, from a point near k = (0.02, −0.26, 0.61) to a point near k = (0.38, 0.4, −0.33). The least direct gap lies at a point near k = (0.05, 0.27, −0.47). Here k is in the reciprocal axes of the conventional cell."]}, "run_times": {"relaxation_and_ground_state": ["The learned potential PET-MAD, first guess at the structure, which DFT may not use (48 atoms): 21 s on 4 vCPUs (Intel Xeon).", "r²SCAN+rVV10 single point, 2 runs (48 atoms, 24 k-points, spin-polarised): 12 to 14 s each on 16 vCPUs (AMD EPYC).", "r²SCAN+rVV10 relaxation, 5 runs (48 atoms): from 10 s (24 k-points, 2 steps) to 55 s (24 k-points, 20 steps) on 16 vCPUs (AMD EPYC), summing to 2.7 min.", "r²SCAN+rVV10 single point with band energies, 3 runs (48 atoms, 24 k-points): from 13 s (bands at 45 k-points) to 24 s (bands at 111 k-points) on 16 vCPUs (AMD EPYC), summing to 51 s.", "Together these used 65 vCPU-minutes."]}}